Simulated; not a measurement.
{"material": "amorphous Ti₀.₉La₀.₁O₁.₉₅ on GaN", "family": "amorphous insulators on GaN and silicon carbide", "design": {"channel": "GaN", "host": "Ti", "guest": "La", "share": 0.1, "nitrogen": 0}, "what": "one cell of amorphous Ti₀.₉La₀.₁O₁.₉₅", "formula": "La4Ti31O68", "method": "Quenched from the melt with the learned potential PET-MAD, which also gave the vibrations, and relaxed with its cell in r²SCAN (our DFT code). The gap with vibrations is from one snapshot, so its difference from the gap at rest is noisy. A gap is at Γ. It passes over one filled level for every 20 anions, and up to as many empty ones that are spread over fewer than ten atoms. Our DFT code is version 0.2.0, and VASP is version 6.6.1, in our patched build r10. PET-MAD gives forces in two ways, as the gradient of its energy and by a quicker direct prediction, which needn't agree with it. This cell was quenched with the gradient, and the glasses in the method's own check against measurements with the direct forces. The optical permittivity is from r²SCAN in VASP.", "check_against_measurements": {"summary": "Barriers for holes were compared with 18 photoemission values from three groups, mostly of simple oxides on GaN. A change of insulator within one group's values was 0.63 eV off, against 1.03 eV for predicting no change, but among the metal oxides alone it was hardly better than predicting no change. Barriers for electrons failed the same check (1.6 eV off, no better than no change), and oxynitrides, the interface's own dipole and the other properties are unchecked.", "properties": {"barrier for holes": {"bar": "missed, with an error in a change of 0.63 eV, where 0.5 was allowed and predicting no change gives 1.03", "least_change_taken_as_resolved": "0.65 eV"}}, "failed": {"barrier for electrons": "an error in a change of 1.63 eV, against a bar of 0.50 and 1.60 for predicting no change"}}, "known_limit": "Against 12 measured cases on GaN and SiC, ten of this method's conduction edges were within about 0.8 eV, as often high as low. MgO's was about 3 eV too low, and that of an oxide of Al and Ti 1.5 eV too high. So a change in the barrier for electrons between insulators was no better than predicting none.", "caveats": ["By our own rule, a cell is partly crystallised if its cations' strongest Bragg peak is over half a perfect crystal's. Glassy ones have 0.15 to 0.4 of it, and some lie between.", "The hybrid's gaps of these glasses can miss those of real films by about 2 eV either way. Silica's is 9.9 eV against a measured 8.9 (Afanas'ev and Stesmans, 2000), and MgO's barriers on GaN are 2.3 eV for holes and 0.1 for electrons, against a measured 1.2 and 2.8 (Supardan and colleagues, 2019)."], "quench_ps": 14.4, "partly_crystallised": false, "density_g_cm3": 3.636, "optical_permittivity_zz": 4.356, "gap_ev": {"r2scan": 3.522, "hse06": 4.722, "dielectric_dependent_pbe0": 5.291, "dielectric_dependent_pbe0_with_vibrations": 4.847}, "cations": {"La": {"anions_around": 7.5, "median_bond_angstrom": 2.535}, "Ti": {"anions_around": 5.032, "median_bond_angstrom": 1.9}}, "largest_force_left_ev_angstrom": 0.042, "structure_from_learned_potential": {"lattice_angstrom": [[11.259, 0.0, 0.0], [0.0, 11.259, 0.0], [0.0, 0.0, 11.259]], "sites_fractional": [["La", 0.9577, 0.9922, 0.1827], ["O", 0.7248, 0.2822, 0.0702], ["Ti", 0.832, 0.8853, 0.6761], ["Ti", 0.3188, 0.5643, 0.9323], ["Ti", 0.0586, 0.8006, 0.4949], ["Ti", 0.2859, 0.3461, 0.5173], ["O", 0.3234, 0.219, 0.8361], ["O", 0.7586, 0.8967, 0.2223], ["O", 0.6777, 0.9072, 0.6353], ["O", 0.536, 0.7637, 0.4919], ["O", 0.7313, 0.7825, 0.0219], ["O", 0.4375, 0.9738, 0.6135], ["Ti", 0.1379, 0.7314, 0.7779], ["O", 0.0479, 0.1401, 0.8372], ["Ti", 0.5722, 0.2428, 0.6066], ["O", 0.5918, 0.1242, 0.7032], ["O", 0.5832, 0.707, 0.2234], ["Ti", 0.473, 0.6145, 0.5227], ["O", 0.4052, 0.4503, 0.5717], ["Ti", 0.3363, 0.2772, 0.9957], ["La", 0.6548, 0.6395, 0.8797], ["Ti", 0.4316, 0.7369, 0.1823], ["O", 0.1166, 0.5972, 0.2286], ["O", 0.3005, 0.502, 0.7846], ["O", 0.4901, 0.5181, 0.8938], ["O", 0.1393, 0.8069, 0.6338], ["Ti", 0.7897, 0.2593, 0.4238], ["O", 0.0782, 0.6536, 0.4424], ["O", 0.5291, 0.6059, 0.6806], ["O", 0.5079, 0.8299, 0.8151], ["O", 0.9831, 0.7998, 0.1036], ["Ti", 0.4622, 0.8961, 0.4556], ["O", 0.7686, 0.3882, 0.3263], ["O", 0.7791, 0.4819, 0.8279], ["Ti", 0.2646, 0.2238, 0.2702], ["Ti", 0.737, 0.6927, 0.1774], ["O", 0.9254, 0.3962, 0.15], ["O", 0.2977, 0.9728, 0.9034], ["O", 0.1968, 0.4518, 0.4134], ["Ti", 0.5671, 0.2355, 0.1], ["Ti", 0.9052, 0.7899, 0.9439], ["O", 0.6214, 0.0757, 0.143], ["Ti", 0.6807, 0.0193, 0.2871], ["O", 0.0335, 0.3964, 0.9384], ["O", 0.9294, 0.3748, 0.7154], ["Ti", 0.2155, 0.1076, 0.8562], ["O", 0.5742, 0.9998, 0.4039], ["O", 0.3537, 0.6185, 0.2547], ["O", 0.5742, 0.3752, 0.1967], ["O", 0.0423, 0.8301, 0.8639], ["Ti", 0.0459, 0.2989, 0.0676], ["Ti", 0.2304, 0.5983, 0.367], ["O", 0.3216, 0.6645, 0.4852], ["O", 0.3793, 0.3312, 0.3501], ["O", 0.0893, 0.8889, 0.3527], ["O", 0.2089, 0.0654, 0.2322], ["O", 0.9094, 0.836, 0.5414], ["Ti", 0.651, 0.937, 0.0298], ["O", 0.9111, 0.6303, 0.946], ["O", 0.6409, 0.9956, 0.8876], ["O", 0.5927, 0.3637, 0.7143], ["Ti", 0.9562, 0.4999, 0.8413], ["Ti", 0.7582, 0.41, 0.1538], ["O", 0.0506, 0.5961, 0.7534], ["O", 0.8125, 0.7809, 0.796], ["O", 0.7138, 0.553, 0.0844], ["O", 0.1415, 0.305, 0.2132], ["O", 0.405, 0.8629, 0.2947], ["O", 0.4036, 0.6928, 0.0203], ["Ti", 0.2408, 0.9239, 0.2914], ["O", 0.8375, 0.6314, 0.2764], ["Ti", 0.1199, 0.7054, 0.112], ["La", 0.025, 0.2093, 0.6278], ["O", 0.1786, 0.3345, 0.6258], ["Ti", 0.901, 0.0988, 0.8898], ["O", 0.7595, 0.2574, 0.5928], ["Ti", 0.4549, 0.4731, 0.7392], ["O", 0.9587, 0.1649, 0.0572], ["O", 0.803, 0.1158, 0.3326], ["O", 0.5046, 0.261, 0.9636], ["Ti", 0.5666, 0.9648, 0.7293], ["O", 0.3877, 0.2165, 0.1504], ["O", 0.2013, 0.0783, 0.6774], ["Ti", 0.3095, 0.0831, 0.5638], ["O", 0.8627, 0.9694, 0.989], ["O", 0.2308, 0.1877, 0.4424], ["O", 0.8003, 0.2188, 0.851], ["O", 0.407, 0.2178, 0.5816], ["O", 0.8859, 0.0235, 0.7333], ["O", 0.2959, 0.9598, 0.4499], ["O", 0.2316, 0.8169, 0.158], ["La", 0.9763, 0.4799, 0.3396], ["O", 0.1663, 0.6318, 0.9797], ["O", 0.5013, 0.8841, 0.0536], ["Ti", 0.5309, 0.3846, 0.3514], ["O", 0.2935, 0.7345, 0.8278], ["O", 0.9441, 0.2883, 0.4457], ["O", 0.6033, 0.2615, 0.4357], ["Ti", 0.7727, 0.3373, 0.7486], ["O", 0.3005, 0.4292, 0.0217], ["O", 0.1892, 0.1971, 0.0073], ["Ti", 0.3887, 0.8375, 0.9198], ["O", 0.5561, 0.5297, 0.4124]]}, "structure_after_r2scan": {"lattice_angstrom": [[11.271, 0.273, -0.058], [0.273, 11.335, 0.07], [-0.058, 0.07, 11.186]], "sites_fractional": [["La", 0.9507, 0.99, 0.1837], ["O", 0.7239, 0.2792, 0.0717], ["Ti", 0.8335, 0.885, 0.6765], ["Ti", 0.3249, 0.564, 0.9342], ["Ti", 0.0553, 0.8016, 0.493], ["Ti", 0.2887, 0.3469, 0.5204], ["O", 0.3245, 0.2136, 0.8372], ["O", 0.7531, 0.8974, 0.2236], ["O", 0.6776, 0.9006, 0.636], ["O", 0.5329, 0.7586, 0.4977], ["O", 0.7323, 0.7837, 0.024], ["O", 0.4405, 0.9759, 0.617], ["Ti", 0.137, 0.7279, 0.7809], ["O", 0.0464, 0.1341, 0.8377], ["Ti", 0.5752, 0.2437, 0.603], ["O", 0.607, 0.1187, 0.6877], ["O", 0.5814, 0.7054, 0.2284], ["Ti", 0.4703, 0.6124, 0.5219], ["O", 0.4072, 0.4467, 0.5747], ["Ti", 0.3345, 0.2779, 0.9933], ["La", 0.6523, 0.6466, 0.8777], ["Ti", 0.4273, 0.7345, 0.1872], ["O", 0.1199, 0.5935, 0.2241], ["O", 0.3044, 0.5039, 0.7868], ["O", 0.4937, 0.5198, 0.8968], ["O", 0.1337, 0.804, 0.6341], ["Ti", 0.7937, 0.2586, 0.4206], ["O", 0.0745, 0.6567, 0.4353], ["O", 0.5285, 0.6021, 0.681], ["O", 0.5108, 0.829, 0.8149], ["O", 0.9854, 0.7989, 0.104], ["Ti", 0.4639, 0.8958, 0.4596], ["O", 0.7683, 0.3884, 0.3243], ["O", 0.7796, 0.4889, 0.8229], ["Ti", 0.2662, 0.2254, 0.2697], ["Ti", 0.7325, 0.6894, 0.1761], ["O", 0.9206, 0.3918, 0.146], ["O", 0.2935, 0.9715, 0.9093], ["O", 0.1955, 0.4535, 0.4153], ["Ti", 0.5675, 0.2395, 0.0978], ["Ti", 0.9034, 0.7865, 0.9452], ["O", 0.6159, 0.0774, 0.1444], ["Ti", 0.6778, 0.0208, 0.2909], ["O", 0.0329, 0.3941, 0.9369], ["O", 0.9317, 0.3812, 0.712], ["Ti", 0.2154, 0.1082, 0.8589], ["O", 0.5709, 0.9981, 0.4051], ["O", 0.3554, 0.6156, 0.2574], ["O", 0.5693, 0.3774, 0.1936], ["O", 0.0377, 0.828, 0.8623], ["Ti", 0.0433, 0.2936, 0.0661], ["Ti", 0.2271, 0.5982, 0.3668], ["O", 0.317, 0.6628, 0.4858], ["O", 0.3777, 0.3311, 0.3495], ["O", 0.0891, 0.8969, 0.356], ["O", 0.2164, 0.0691, 0.2342], ["O", 0.9052, 0.8397, 0.5359], ["Ti", 0.6443, 0.9385, 0.0344], ["O", 0.9109, 0.628, 0.9497], ["O", 0.6336, 0.9993, 0.8894], ["O", 0.5954, 0.3591, 0.7171], ["Ti", 0.9567, 0.5019, 0.8382], ["Ti", 0.7545, 0.4085, 0.1525], ["O", 0.0519, 0.5956, 0.7534], ["O", 0.8125, 0.7806, 0.7968], ["O", 0.7083, 0.5531, 0.0831], ["O", 0.1382, 0.3078, 0.2133], ["O", 0.4048, 0.8611, 0.2994], ["O", 0.4045, 0.695, 0.0225], ["Ti", 0.2419, 0.9264, 0.2964], ["O", 0.8391, 0.6266, 0.273], ["Ti", 0.1253, 0.7073, 0.1124], ["La", 0.0273, 0.214, 0.629], ["O", 0.1815, 0.3336, 0.6279], ["Ti", 0.8998, 0.0959, 0.8885], ["O", 0.7663, 0.2666, 0.589], ["Ti", 0.46, 0.4727, 0.7422], ["O", 0.9607, 0.1603, 0.0577], ["O", 0.8016, 0.1123, 0.3326], ["O", 0.5028, 0.2684, 0.9603], ["Ti", 0.5701, 0.9654, 0.7316], ["O", 0.3885, 0.2187, 0.1487], ["O", 0.2047, 0.0821, 0.6792], ["Ti", 0.3121, 0.087, 0.5653], ["O", 0.8594, 0.97, 0.9892], ["O", 0.2351, 0.1915, 0.4421], ["O", 0.8042, 0.2249, 0.8483], ["O", 0.411, 0.2166, 0.5827], ["O", 0.8803, 0.0223, 0.734], ["O", 0.297, 0.9618, 0.4547], ["O", 0.2321, 0.8155, 0.1655], ["La", 0.9807, 0.4735, 0.3324], ["O", 0.1705, 0.6387, 0.9757], ["O", 0.5, 0.8843, 0.054], ["Ti", 0.5263, 0.3842, 0.3489], ["O", 0.296, 0.7373, 0.8247], ["O", 0.9492, 0.2802, 0.4383], ["O", 0.6056, 0.2593, 0.4313], ["Ti", 0.7748, 0.3448, 0.7454], ["O", 0.3004, 0.4303, 0.022], ["O", 0.189, 0.1997, 0.0071], ["Ti", 0.3885, 0.835, 0.9173], ["O", 0.5543, 0.5248, 0.4136]]}, "run_times": ["r²SCAN and HSE06 on the channel's crystal in our DFT code (4 atoms): 11 s on 16 vCPUs (Intel Xeon).", "melt and quench of the insulator on the channel with PET-MAD, 10 runs (286 atoms): 755 to 1,679 s each on 16 vCPUs (AMD EPYC, Intel Xeon).", "r²SCAN relaxation of the stack in our DFT code, 10 runs (376 atoms): 482 to 861 s each on 16 vCPUs (AMD EPYC, Intel Xeon).", "melt, quench and vibrations of the glass with PET-MAD, on its energy's gradient, 6 runs (103 atoms): 3,712 to 4,238 s each on 4 vCPUs (AMD EPYC).", "r²SCAN relaxation of the glass in our DFT code, 6 runs (103 atoms): 164 to 595 s each on 16 vCPUs (AMD EPYC, Intel Xeon).", "levels of the glass in our DFT code, once with HSE06 and twice with dielectric-dependent PBE0, 6 runs (103 atoms): 295 to 743 s each on 16 vCPUs (AMD EPYC, Intel Xeon)."]}